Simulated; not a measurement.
{"formula": "Fe3NiAl4", "space_group": "P4/mmm", "property": "surface energy and work function", "of": {"face": "(1 0 0)", "termination": "half a plane of Al, with Fe3Ni at 1.33 Å beneath it as cut"}, "method": {"name": "r²SCAN on a slab", "program": "dft", "known_error": "In our r²SCAN tests on four faces of Fe and Ni, work functions were 0.25 to 1.0 eV too low, and Fe's mean surface energy matched measurement; other magnets' are untested."}, "notes": ["The slab was started in the crystal's magnetic order, and no other was tried at the face.", "The surface stress is rough: in our test on one face of a metal, it went from 0.8 to 1.9 N/m with the mesh and the thickness.", "The moments are sizes, for each element's outermost atoms, however deep those lie. Each is within a sphere whose radius is about 0.4 of its atom's shortest bond, so a change in that bond at the face changes the value by that alone.", "The cut leaves half of one plane on each side, and a face that ends in a whole plane can have very different values.", "The slab is bare and stoichiometric. A learned potential (PET-OMat) chose its cut and starting positions, from which r²SCAN relaxed it. A reconstruction may have been missed, and no other thickness was tried.", "The remaining notes are on the crystal's structure and ground state.", "r²SCAN puts the magnetic metals Cr, Fe and Co too low in energy beside many of their compounds, so one that has been made can seem unstable, most of all where that element is among its competing phases.", "r²SCAN can give a metal moments that are too large, or that the real one lacks, and can choose the wrong order."], "caution": "The crystal's structure or ground state is in some doubt; see the notes after the results.", "structure": {"cell": {"a": 2.669, "c": 14.122}, "sites": [["Fe", "1a", 0, 0, 0], ["Fe", "2g", 0, 0, 0.2581], ["Ni", "1b", 0, 0, 0.5], ["Al", "2h", 0.5, 0.5, 0.1291], ["Al", "2h", 0.5, 0.5, 0.387]], "relaxed_in": "r²SCAN", "starting_structure": "a calculated one from the Alexandria database", "slab": {"atoms": 32, "thickness_A": 10.7, "surface_cell": {"a": 2.67, "b": 14.12, "gamma": 90.0}}}, "values": {"surface_energy_J_per_m2": 2.1, "work_function_eV": 4.13, "tensile_surface_stress_averaged_over_directions_N_per_m": 1.3, "outer_atoms_move_out_from_slab_middle_A": {"Al": {"least": -0.14, "greatest": 0.09}}, "moment_within_spheres_of_topmost_atoms_μB": {"Fe": {"least": 2.36, "greatest": 2.79}}, "their_moment_within_spheres_in_the_crystal_μB": {"Fe": 2.5}}, "ground_state": {"method": "r²SCAN", "program": "dft", "energy_above_hull_meV_per_atom": 28, "magnetic_order": "ferrimagnetic"}, "notes_on_the_results": {"notes": ["The cut breaks 31.8 Fe–Al (2.62 Å), 10.6 Al–Al (2.67 Å), 10.6 Ni–Al (2.47 Å), 8.0 Fe–Fe (2.67 Å) and 2.7 Ni–Ni (2.67 Å) bonds per nm², for the two new faces together.", "Another cut of this face gives 2.22 J/m², as the mean of its two sides.", "The remaining notes are on the crystal's structure and ground state.", "The crystal's relaxation moved far from the starting structure.", "Against the structure on which the magnetic orders were first compared, the lowest one's relaxation strains the crystal by up to 8.6%."]}, "run_times": {"this_property": ["The learned potential PET-OMat, first guess at the structure, which DFT may not use (8 atoms): 8 s on 4 vCPUs (AMD EPYC).", "The learned potential PET-OMat, screening and relaxations of candidate slabs, 4 runs (at most 96 atoms): from 26 s (1 face) to 3.2 min (15 faces) on 16 vCPUs (AMD EPYC), summing to 5.2 min.", "r²SCAN relaxation in a fixed cell, 5 runs (spin-polarised, cell with vacuum): from 9 s (8 atoms, 196 k-points, 5 steps) to 5.4 min (48 atoms, 42 k-points, 6 steps) on 16 vCPUs, summing to 11 min.", "r²SCAN single point, 6 runs (spin-polarised): from 13 s (8 atoms, 2,100 k-points) to 2.9 min (32 atoms, 84 k-points, cell with vacuum) on 16 vCPUs, summing to 7.2 min.", "r²SCAN single point, 2 runs (8 atoms, 441 k-points, spin-polarised, cell with vacuum): 54 to 59 s each on 4 vCPUs (Intel Xeon).", "Together these used 6.3 vCPU-hours.", "These runs were for 5 cuts of its faces together."]}}